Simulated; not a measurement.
{"formula": "K3CuH4", "space_group": "Pmmn", "property": "band gap under pressure", "method": {"name": "r²SCAN, from cells of slightly less and more volume with the shape and atoms relaxed, at 0 K", "program": "dft", "known_error": "In our tests of r²SCAN on nine mostly stiff crystals without moments, the gap's dE/d ln V was on average 1.0 eV from the measured one and its dE/dP 7 meV per GPa, though a soft crystal's error per GPa can be many times that."}, "notes": ["The remaining notes are on the crystal's structure and ground state.", "The gap in r²SCAN is typically 20 to 30% too narrow, by our tests."], "caution": "Some of these results are doubtful; see the notes after them.", "values": {"gap_slope_with_pressure_meV_per_GPa": 38.3, "gap_slope_with_log_volume_eV": -0.76, "least_direct_gap_slope_with_log_volume_eV": -0.92, "hydrostatic_bulk_modulus_GPa": 19.8}, "structure": {"origin_choice": 2, "cell": {"a": 5.624, "b": 8.449, "c": 5.806}, "sites": [["K", "2a", 0.25, 0.25, 0.1358], ["K", "4e", 0.25, 0.0024, 0.6869], ["Cu", "2b", 0.25, 0.75, 0.2831], ["H", "4e", 0.25, 0.5812, 0.146], ["H", "4f", 0.521, 0.25, 0.5338]], "relaxed_in": "r²SCAN", "starting_structure": "a calculated one from the Alexandria database"}, "ground_state": {"method": "r²SCAN", "program": "dft", "energy_above_hull_meV_per_atom": 16, "band_gap_eV": 2.65, "magnetic_order": "none"}, "notes_on_the_results": {"notes": ["With 2% less and more volume (steps of 0.02 in ln V), and the shape and atoms relaxed, the pressure changes by +0.41 and −0.38 GPa, which is a bulk modulus of 19.8 GPa. Each 1% of volume changes a by 0.43%, b by 0.17% and c by 0.40%.", "The r²SCAN gap changes by +15 meV when squeezed and by −16 meV when stretched, so dE/d ln V is −0.76 eV and dE/dP is 38.3 meV per GPa.", "The least direct gap changes by +18 meV when squeezed and by −19 meV when stretched, so its dE/d ln V is −0.92 eV and its dE/dP is 46.7 meV per GPa.", "In this method a strain lowers the structure's energy, so it is mechanically unstable, and these results are for it with its symmetry kept.", "A slope of under 1 eV in the volume is within the method's error, so even its sign is unsure."]}, "run_times": {"this_property": ["r²SCAN relaxation in a fixed cell, 6 runs (16 atoms, 150 k-points): from 5 s to 16 s (both of those: 3 steps) on 16 vCPUs, summing to 67 s.", "r²SCAN single point with band energies, 3 runs (16 atoms, 36 k-points, bands at 50 k-points): 6 to 14 s each on 16 vCPUs (Intel Xeon), summing to 28 s.", "Together these used 25 vCPU-minutes."]}}